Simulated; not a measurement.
{"formula": "LiTlTe2", "space_group": "I-42d", "property": "spin–orbit splittings at the band edges", "method": {"name": "r²SCAN with spin–orbit coupling", "program": "dft", "known_error": "In our tests on 11 semiconductors with no atom heavier than tellurium, r²SCAN's split-off energies were typically 5% under the measured ones (in Carrier and Wei, arXiv:cond-mat/0403409), while its gaps are usually too narrow, and its spin splittings have had only one test against measurement (Sakano et al., arXiv:1205.3005)."}, "notes": ["The bands, and so the gap, were made self-consistent with spin–orbit coupling, with no atom moved.", "The remaining notes are on the crystal's structure and ground state.", "Without spin–orbit coupling, a narrow gap in r²SCAN+rVV10 of a compound of Sb, Te, Hg or Tl can be too wide as well as too narrow.", "With spin–orbit coupling a gap in r²SCAN+rVV10 is usually too narrow, so it needn't be nearer the real one than the gap without."], "structure": {"cell": {"a": 6.455, "c": 12.908}, "sites": [["Li", "4a", 0, 0, 0], ["Tl", "4b", 0, 0, 0.5], ["Te", "8d", 0.2325, 0.25, 0.125]], "relaxed_in": "r²SCAN+rVV10", "starting_structure": "a calculated one from the Alexandria database"}, "values": {"r²SCAN_gap_without_the_coupling_eV": 1.07, "r²SCAN_gap_with_the_coupling_eV": 0.81, "valence_top_at": "Γ", "conduction_bottom_at": "Γ", "valence_split_off_energy_eV": 0.84, "valence_spin_splitting_meV": 0, "valence_spin_splitting_coefficient_α_eV_Å": 0.09, "conduction_spin_splitting_meV": 0, "conduction_spin_splitting_coefficient_α_eV_Å": 0.26}, "ground_state": {"method": "r²SCAN+rVV10", "program": "dft", "energy_above_hull_meV_per_atom": 67, "magnetic_order": "none"}, "notes_on_the_results": {"notes": ["Without the coupling, the valence edge at Γ has three levels within 38 meV. With it, the second pair of levels there lies 25 meV lower than the first, and the third 851 meV lower. That fits one threefold level which the crystal field has split, with a split-off energy of 838 meV, though the levels' orbitals weren't examined.", "Without the coupling, the conduction edge isn't a threefold level that lies clear of the other bands, so it gets no split-off energy.", "Spins at the valence edge: the band's two branches lie within 1 meV of each other. Near Γ they part by 2αk, with a linear coefficient α of 0.09 eV Å across [0 0 1] and next to nothing along it. The spins turn the opposite way to k as k goes round the point, in Dresselhaus's pattern. Their component along any one axis makes up at most 50% of their squared length, with each direction of k weighted by its splitting squared. Rashba's pattern makes up 0% of the spins' squared length, with the same weights.", "Spins at the conduction edge: the band's two branches lie within 1 meV of each other. Near Γ they part by 2αk, with a linear coefficient α of 0.26 eV Å across [0 0 1] and next to nothing along it. The spins turn the opposite way to k as k goes round the point, in Dresselhaus's pattern. Their component along any one axis makes up at most 50% of their squared length, with each direction of k weighted by its splitting squared. Rashba's pattern makes up 0% of the spins' squared length, with the same weights."]}, "run_times": {"this_property": ["r²SCAN single point, 2 runs (8 atoms): 10 s (32 k-points) and 11 s (147 k-points) on 4 vCPUs (Intel Xeon).", "r²SCAN single point with band energies, 2 runs (8 atoms, 32 k-points): 6 s (bands at 3 k-points) and 14 s (bands at 39 k-points) on 4 vCPUs (Intel Xeon).", "r²SCAN+SOC single point with band energies (8 atoms, 32 k-points, with a search for the band edges over many further k-points): 30 s on 16 vCPUs (Intel Xeon).", "Together these used 11 vCPU-minutes."]}}